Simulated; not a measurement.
{"formula": "CuMg2GaSe4", "space_group": "I-42m", "property": "Bader charges", "method": {"name": "r²SCAN, with Bader's analysis of the density", "program": "our DFT code", "known_error": "In our tests on over 100 crystals, our DFT code's and VASP's mean charges of an element differed by 0.01 e in the median, and by about 0.3 e at most, in perchlorates, where our DFT code's match a calculation with all the electrons."}, "notes": ["A Bader charge is not an oxidation state: in a salt it's usually smaller, and in an alloy it also counts how the atoms share the space.", "Our own script averages the atoms' charges, and gives any maximum of the density on a bond between two like atoms of a non-metal or metalloid to those atoms.", "The remaining notes are on the crystal's structure and ground state.", "r²SCAN puts Cu's and Ag's filled d levels too high, so such a compound's gap is typically 0.6 to 1.1 eV too narrow, and can close."], "values": {"mean_charges_e": {"Cu": 0.43, "Mg": 1.64, "Ga": 1.1, "Se": -1.2}, "mean_basin_volumes_Å3": {"Cu": 16.2, "Mg": 6.8, "Ga": 14.8, "Se": 36.9}}, "structure": {"cell": {"a": 5.779, "c": 11.509}, "sites": [["Cu", "2a", 0, 0, 0], ["Mg", "4d", 0, 0.5, 0.25], ["Ga", "2b", 0, 0, 0.5], ["Se", "8i", 0.2481, 0.2481, 0.3837]], "relaxed_in": "r²SCAN", "starting_structure": "a calculated one, made by putting other elements into a structure from the Materials Project or the Crystallography Open Database and relaxing it with the learned potential PET-OMat"}, "ground_state": {"method": "r²SCAN", "program": "our DFT code", "energy_above_hull_meV_per_atom": 30, "magnetic_order": "none"}, "run_times": {"this_property": ["Our DFT code, r²SCAN single point with Bader charges (8 atoms, 200 k-points): 17 s on 4 vCPUs (Intel Xeon)."]}}